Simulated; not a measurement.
{"material": "CoSi₂ on CdS(10-10)", "family": "semiconductors under one contact", "design": {"semiconductor": "CdS", "face": "(10-10)", "contact": "CoSi2"}, "name": "CoSi₂ on CdS(10-10)", "semiconductor": "CdS", "semiconductor_face": "(10-10)", "contact": "CoSi2", "contact_structure": "fluorite type", "contact_space_group": "Fm-3m", "spin": "none, so any magnetic order is left out", "terminating_element": null, "segregated_element": null, "method": "Periodic cells of alternating semiconductor and contact, each with two interfaces and its own orientation of the contact, which takes the strain. The learned potential PET-MAD chose each cell's endings and arrangement. Our DFT code then relaxed all but the semiconductor's middle in r²SCAN (PAW, 480 eV). A barrier joins r²SCAN's Fermi level to the bulk's HSE06 band edges through the electrostatic potential in that middle, with spin–orbit coupling in the valence edge. It and the interface energy are means of the cell's two interfaces. The interface energy is against the bulk semiconductor and the strained contact, whose strain energy is the learned potential's, at the chemical potentials given, which are in the middle of any range that is left free, and against the pure element for any added atoms. That with no reservoir has each cell at the potentials that favour it least, of those that the two crystals allow. A relaxation has settled once its forces are under 0.12 eV/Å and the next step promises under 0.03 eV, or once they are under 0.35 eV/Å and two steps have gained under 0.03 eV.", "check_against_measurements": {"summary": "The calculated electron barriers were compared with 84 published values, for cleanly laid metals and a few silicides on 16 semiconductors, and their difference between two semiconductors under one contact was 0.42 eV off (root mean square), or 0.38 eV without two partly finished cases. Diamond, SiC, GaN and ZnO were then set aside, as their barriers had been 0.6 to 1.2 eV off in separate checks of changing the contact, and on the other eleven it was 0.30 eV off, against 0.58 eV for predicting none, with barriers that were 0.16 eV too low on average, and nearly 0.4 eV on ZnS, ZnTe and CdTe. The difference between two contacts on one III–V crystal was worse than predicting none, and so was that between two nitrides or other such compounds on Si or Ge. On Ge, counting a later comparison, six of the seven contacts that were calculated under 0.35 eV measure 0.49 to 0.60. The ordered alloys, InAs, GaSb, AlSb, AlP, BP, BAs, BeTe, CdSe, the polar faces of CdS, compound contacts on any of these but Si and Ge, hole barriers, interface energies and the effect of changing the face are unchecked.", "properties": {"electron barrier": {"bar": "missed, with an error in a change of 0.42 eV, against a bar of 0.40 and 1.50 for predicting no change, once two partly finished cases are counted", "least_change_taken_as_resolved": "0.45 eV"}}, "failed": {"a barrier's change between two contacts on one III–V crystal": "an error in a change of 0.22 eV, against a bar of 0.40 and 0.17 for predicting no change", "a barrier's change between two nitrides or other such compounds on Si or Ge": "an error in a change of 0.36 eV, against a bar of 0.40 and 0.26 for predicting no change"}}, "notes": ["every interface is clean and at 0 K; the search lets the outer 3 to 4 Å of each crystal mix, which for a reactive metal can take up most or all of the contact, as that may be only 11 Å thick", "the search is short and can miss the lowest arrangement, and the barriers have no image lowering or band bending", "the k-mesh is shifted to leave out the zone's centre, so states at a band's very edge aren't sampled; a negative barrier means that the Fermi level lies in the band, and its size is rough", "VASP supplied the band edges' small steps from the k-mesh to the true extrema, and the spin–orbit shift"], "caution": "Some of these results are doubtful; see the notes after them.", "electron_barrier_eV": 0.32, "hole_barrier_eV": 1.84, "hse06_band_gap_eV": 2.16, "interface_energy_J_per_m2": 1.62, "interface_energy_with_no_reservoir_J_per_m2": 2.22, "values_are": "means over the cells", "cells_without_a_result": 0, "barrier_standard_error_eV": 0.11, "barrier_standard_error_is": "from these cells' scatter", "chemical_potentials_against_the_elements_eV": {"Cd": -0.81, "S": -0.81, "Co": -0.62, "Si": -0.31}, "cells": [{"contact_face": "(311)", "contact_strains_percent": [-0.8, -2.7], "area_angstrom2": 113.1, "formula": "Cd53Co39S58Si70", "electron_barrier_eV": 0.32, "hole_barrier_eV": 1.84, "interface_energy_J_per_m2": 1.78, "rough_electron_barriers_at_the_semiconductors_upper_and_lower_faces_from_the_field_in_its_middle_eV": [0.08, 0.56], "k_mesh": [4, 2, 1], "largest_force_eV_per_angstrom": 0.056, "relaxation_settled": true, "thickest_mixed_layer_angstrom": 0.0, "contact_atoms": 109, "contact_atoms_over_3.6_angstrom_from_the_semiconductors": 71, "structure_from_the_learned_potential": {"lattice_angstrom": [[-8.341, 0.0, 0.0], [-4.17, -13.555, 0.0], [0.112, -4.908, 37.034]], "species": ["Co", "Co", "Co", "Co", "Co", "Si", "Si", "Si", "Si", "Si", "Si", "Si", "Si", "Si", "Si", "Co", "Co", "Co", "Co", "Co", "Si", "Si", "Si", "Si", "Si", "Si", "Si", "Si", "Si", "Si", "Co", "Co", "Co", "Co", "Co", "S", "S", "Cd", "S", "S", "S", "S", "Cd", "Cd", "S", "Cd", "S", "Cd", "Cd", "S", "S", "Cd", "Cd", "S", "S", "Cd", "S", "Cd", "S", "Cd", "Cd", "S", "Cd", "S", "Cd", "S", "Cd", "S", "Cd", "S", "Cd", "S", "Cd", "S", "Cd", "S", "Cd", "S", "Cd", "S", "Cd", "S", "Cd", "S", "Cd", "S", "Cd", "S", "Cd", "S", "Cd", "S", "Cd", "S", "Cd", "S", "Cd", "S", "Cd", "S", "Cd", "S", "Cd", "S", "Cd", "S", "Cd", "S", "Cd", "S", "Cd", "S", "Cd", "S", "Cd", "S", "Cd", "S", "Cd", "S", "Cd", "S", "Cd", "S", "S", "S", "Cd", "S", "S", "Cd", "Cd", "Cd", "Cd", "Cd", "Cd", "Cd", "S", "S", "S", "S", "S", "S", "S", "Cd", "S", "Cd", "Co", "Co", "Co", "Co", "Si", "Si", "Si", "Si", "Si", "Si", "Si", "Si", "Si", "Si", "Co", "Co", "Co", "Co", "Co", "Si", "Si", "Si", "Si", "Si", "Si", "Si", "Si", "Si", "Si", "Co", "Co", "Co", "Co", "Co", "Si", "Si", "Si", "Si", "Si", "Si", "Si", "Si", "Si", "Si", "Co", "Co", "Co", "Co", "Co", "Si", "Si", "Si", "Si", "Si", "Si", "Si", "Si", "Si", "Si", "Co", "Co", "Co", "Co", "Co", "Si", "Si", "Si", "Si", "Si", "Si", "Si", "Si", "Si", "Si"], "cartesian_positions_angstrom": [[-5.711, -3.076, -16.489], [-3.161, -5.8, -16.43], [-9.022, -8.477, -16.394], [-8.263, -0.32, -16.44], [-6.555, -11.187, -16.436], [-10.746, -12.384, -16.048], [-4.892, -9.705, -16.014], [-4.004, -1.597, -16.006], [-1.502, -4.299, -15.912], [-7.35, -6.986, -15.897], [-6.544, -1.305, -15.357], [-4.007, -4.017, -15.315], [-9.819, -6.718, -15.196], [-4.927, -12.172, -15.211], [-7.344, -9.446, -15.122], [-9.049, -13.376, -14.922], [-5.616, -7.948, -14.729], [-3.264, -10.642, -14.716], [-2.356, -2.578, -14.629], [-8.191, -5.266, -14.478], [-9.884, -9.168, -14.403], [-6.466, -3.689, -14.395], [-0.652, -1.036, -14.392], [-3.904, -6.4, -14.335], [-7.354, -11.871, -14.385], [-6.256, -6.075, -13.668], [-9.86, -11.722, -13.663], [-3.226, -0.762, -13.638], [-8.865, -3.36, -13.519], [-3.916, -8.808, -13.516], [-4.662, -4.504, -13.283], [-7.161, -1.842, -13.293], [-2.18, -7.338, -13.207], [-8.326, -10.179, -13.184], [-5.693, -12.89, -13.148], [-3.806, -11.676, -12.871], [-5.383, -0.434, -12.811], [-8.252, -6.436, -11.853], [-4.228, -3.311, -11.518], [-8.221, -2.599, -11.322], [-4.124, -8.884, -11.307], [-8.373, -9.119, -11.306], [-4.251, -6.22, -11.201], [-8.129, -0.033, -10.76], [-6.291, -12.718, -10.641], [-6.224, -10.185, -10.376], [-1.907, -6.033, -10.261], [-10.471, -10.167, -10.163], [-2.099, -3.498, -10.186], [-10.211, -12.636, -9.986], [-6.467, -6.037, -10.045], [-6.206, -3.534, -9.959], [-6.312, -13.48, -8.093], [-6.236, -9.43, -7.9], [-2.088, -2.504, -7.89], [-10.38, -6.807, -7.805], [-10.44, -9.331, -7.749], [-10.42, -13.431, -7.653], [-6.253, -2.474, -7.718], [-6.277, -6.902, -7.677], [-4.19, -10.208, -6.596], [-4.289, -12.753, -6.636], [-8.32, -10.17, -6.623], [-8.236, -12.715, -6.605], [-8.364, -3.353, -6.619], [-8.346, -5.913, -6.588], [-4.149, -3.38, -6.613], [-4.151, -5.944, -6.648], [-8.341, -6.774, -4.214], [-8.341, -9.329, -4.214], [-4.17, -6.774, -4.214], [-4.17, -9.329, -4.214], [-8.341, -13.552, -4.214], [-4.17, -2.551, -4.214], [-4.17, -13.552, -4.214], [-8.341, -2.551, -4.214], [-10.426, -10.163, -3.01], [-10.426, -12.718, -3.01], [-6.256, -10.163, -3.01], [-6.256, -12.718, -3.01], [-6.256, -3.386, -3.01], [-6.256, -5.94, -3.01], [-2.085, -3.386, -3.01], [-2.085, -5.94, -3.01], [-6.256, -6.774, -0.602], [-6.256, -9.329, -0.602], [-2.085, -6.774, -0.602], [-10.426, -9.329, -0.602], [-6.256, -13.552, -0.602], [-2.085, -2.551, -0.602], [-10.426, -13.552, -0.602], [-6.256, -2.551, -0.602], [-8.341, -10.163, 0.602], [-8.341, -12.718, 0.602], [-4.17, -10.163, 0.602], [-4.17, -12.718, 0.602], [-4.17, -3.386, 0.602], [-4.17, -5.94, 0.602], [-8.341, -3.386, 0.602], [-8.341, -5.94, 0.602], [-4.17, -6.774, 3.01], [-4.17, -9.329, 3.01], [-8.341, -6.774, 3.01], [-8.341, -9.329, 3.01], [-4.17, -13.552, 3.01], [-8.341, -2.551, 3.01], [-8.341, -13.552, 3.01], [-4.17, -2.551, 3.01], [-6.256, -10.163, 4.214], [-6.256, -12.718, 4.214], [-10.426, -10.163, 4.214], [-10.426, -12.718, 4.214], [-2.085, -3.386, 4.214], [-2.085, -5.94, 4.214], [-6.256, -3.386, 4.214], [-6.256, -5.94, 4.214], [-2.079, -6.875, 6.539], [-10.456, -9.416, 6.715], [-6.101, -6.822, 6.556], [-6.208, -9.367, 6.67], [-10.46, -13.598, 6.589], [-6.272, -2.597, 6.668], [-6.265, -13.633, 6.556], [-2.148, -2.615, 6.658], [-8.285, -5.915, 7.501], [-8.34, -12.716, 7.696], [-4.199, -10.299, 7.91], [-4.067, -5.998, 7.845], [-4.222, -12.827, 7.832], [-4.202, -3.44, 7.905], [-8.314, -10.176, 7.875], [-8.375, -3.377, 7.891], [-8.041, -7.047, 9.641], [-8.427, -13.542, 10.043], [-3.953, -7.078, 10.136], [-0.213, -0.261, 10.184], [-4.542, -2.494, 10.324], [-8.774, -2.729, 10.304], [-7.948, -9.47, 10.331], [-4.388, -9.572, 10.57], [-6.091, -5.919, 10.829], [-10.599, -12.459, 10.818], [-10.014, -6.727, 11.284], [-10.19, -9.774, 11.346], [-6.374, -12.764, 11.467], [-6.704, -3.464, 11.531], [-5.78, -10.754, 12.514], [-4.536, -2.259, 12.476], [-8.36, -7.965, 12.501], [-2.331, -5.158, 12.627], [-6.581, -6.458, 12.9], [-4.118, -9.165, 12.943], [-2.989, -0.715, 12.986], [-10.345, -12.215, 12.942], [-9.103, -3.613, 13.026], [-6.556, -8.854, 13.645], [-8.98, -6.118, 13.735], [-3.124, -3.367, 13.783], [-5.513, -0.767, 13.79], [-4.115, -11.503, 13.816], [-10.61, -10.16, 13.963], [-7.316, -4.592, 13.986], [-4.82, -7.362, 14.046], [-8.335, -12.558, 14.088], [-1.448, -1.811, 14.143], [-5.599, -3.138, 14.406], [-8.1, -0.372, 14.521], [-9.007, -8.569, 14.522], [-6.546, -11.215, 14.591], [-3.176, -5.836, 14.562], [-3.113, -8.327, 15.265], [-5.642, -5.567, 15.255], [-2.378, -0.073, 15.317], [-8.12, -2.864, 15.317], [-8.983, -10.896, 15.454], [-6.448, -1.379, 15.713], [-7.29, -9.439, 15.787], [-9.8, -6.821, 15.741], [-4.843, -12.211, 15.783], [-4.0, -4.075, 15.79], [-8.981, -13.412, 16.127], [-8.115, -5.297, 16.07], [-11.459, -10.748, 16.101], [-2.291, -2.576, 16.114], [-5.588, -7.995, 16.097], [-8.143, -7.744, 17.025], [-11.484, -13.203, 16.973], [-2.312, -5.073, 16.961], [-5.651, -10.459, 17.022], [-4.807, -2.33, 16.988], [-6.452, -6.246, 17.312], [-9.802, -11.704, 17.368], [-8.976, -3.579, 17.324], [-3.918, -9.013, 17.307], [-3.134, -0.822, 17.326], [-8.112, -10.2, 17.811], [-7.299, -2.085, 17.735], [-2.254, -7.524, 17.787], [-5.623, -12.903, 17.835], [-4.78, -4.778, 17.809], [-7.301, -4.526, 18.565], [-10.61, -9.961, 18.597], [-1.464, -1.83, 18.564], [-4.786, -7.266, 18.523], [-8.12, -12.66, 18.608], [-5.645, -3.013, 19.006], [-8.944, -8.491, 19.093], [-8.115, -0.359, 19.011], [-3.102, -5.807, 19.009], [-6.468, -11.165, 19.092], [-7.27, -6.973, 19.352], [-10.586, -12.437, 19.39], [-1.456, -4.277, 19.348], [-4.721, -9.72, 19.362], [-3.93, -1.552, 19.383], [-6.457, -1.295, 20.28], [-9.797, -6.754, 20.304], [-4.758, -12.166, 20.266], [-3.942, -4.019, 20.17], [-7.298, -9.457, 20.363]]}, "structure_relaxed_in_r2scan": {"lattice_angstrom": [[-8.341, 0.0, 0.0], [-4.17, -13.555, 0.0], [0.051, -4.91, 37.034]], "species": ["Co", "Co", "Co", "Co", "Co", "Si", "Si", "Si", "Si", "Si", "Si", "Si", "Si", "Si", "Si", "Co", "Co", "Co", "Co", "Co", "Si", "Si", "Si", "Si", "Si", "Si", "Si", "Si", "Si", "Si", "Co", "Co", "Co", "Co", "Co", "S", "S", "Cd", "S", "S", "S", "S", "Cd", "Cd", "S", "Cd", "S", "Cd", "Cd", "S", "S", "Cd", "Cd", "S", "S", "Cd", "S", "Cd", "S", "Cd", "Cd", "S", "Cd", "S", "Cd", "S", "Cd", "S", "Cd", "S", "Cd", "S", "Cd", "S", "Cd", "S", "Cd", "S", "Cd", "S", "Cd", "S", "Cd", "S", "Cd", "S", "Cd", "S", "Cd", "S", "Cd", "S", "Cd", "S", "Cd", "S", "Cd", "S", "Cd", "S", "Cd", "S", "Cd", "S", "Cd", "S", "Cd", "S", "Cd", "S", "Cd", "S", "Cd", "S", "Cd", "S", "Cd", "S", "Cd", "S", "Cd", "S", "Cd", "S", "S", "S", "Cd", "S", "S", "Cd", "Cd", "Cd", "Cd", "Cd", "Cd", "Cd", "S", "S", "S", "S", "S", "S", "S", "Cd", "S", "Cd", "Co", "Co", "Co", "Co", "Si", "Si", "Si", "Si", "Si", "Si", "Si", "Si", "Si", "Si", "Co", "Co", "Co", "Co", "Co", "Si", "Si", "Si", "Si", "Si", "Si", "Si", "Si", "Si", "Si", "Co", "Co", "Co", "Co", "Co", "Si", "Si", "Si", "Si", "Si", "Si", "Si", "Si", "Si", "Si", "Co", "Co", "Co", "Co", "Co", "Si", "Si", "Si", "Si", "Si", "Si", "Si", "Si", "Si", "Si", "Co", "Co", "Co", "Co", "Co", "Si", "Si", "Si", "Si", "Si", "Si", "Si", "Si", "Si", "Si"], "cartesian_positions_angstrom": [[-5.669, -3.073, -16.474], [-3.093, -5.783, -16.454], [-8.98, -8.474, -16.375], [-8.21, -0.311, -16.437], [-6.461, -11.168, -16.439], [-10.703, -12.388, -16.067], [-4.796, -9.714, -15.974], [-3.955, -1.611, -16.056], [-1.443, -4.3, -15.956], [-7.298, -6.992, -15.929], [-6.515, -1.307, -15.346], [-3.967, -4.019, -15.317], [-9.776, -6.713, -15.18], [-4.875, -12.183, -15.194], [-7.272, -9.444, -15.14], [-9.013, -13.405, -14.984], [-5.573, -7.952, -14.738], [-3.157, -10.727, -14.603], [-2.309, -2.587, -14.704], [-8.143, -5.264, -14.499], [-9.824, -9.166, -14.375], [-6.449, -3.671, -14.396], [-0.652, -1.039, -14.424], [-3.87, -6.42, -14.382], [-7.321, -11.898, -14.46], [-6.202, -6.07, -13.713], [-9.671, -11.707, -13.699], [-3.232, -0.793, -13.685], [-8.858, -3.356, -13.524], [-3.878, -8.809, -13.497], [-4.632, -4.524, -13.27], [-7.187, -1.8, -13.284], [-2.175, -7.331, -13.206], [-8.196, -10.166, -13.174], [-5.766, -12.911, -13.159], [-4.095, -11.616, -12.881], [-5.402, -0.303, -12.816], [-8.299, -6.366, -11.92], [-4.296, -3.255, -11.509], [-8.3, -2.618, -11.348], [-4.146, -8.92, -11.289], [-8.416, -9.092, -11.318], [-4.24, -6.252, -11.237], [-8.125, 0.007, -10.914], [-6.32, -12.756, -10.592], [-6.272, -10.21, -10.398], [-1.926, -5.994, -10.234], [-10.462, -10.17, -10.168], [-2.169, -3.463, -10.183], [-10.238, -12.647, -9.969], [-6.484, -6.032, -10.085], [-6.262, -3.519, -9.975], [-6.333, -13.489, -8.087], [-6.256, -9.432, -7.905], [-2.113, -2.508, -7.859], [-10.406, -6.804, -7.812], [-10.449, -9.328, -7.747], [-10.455, -13.45, -7.644], [-6.279, -2.48, -7.709], [-6.304, -6.901, -7.726], [-4.204, -10.206, -6.612], [-4.313, -12.747, -6.62], [-8.331, -10.176, -6.628], [-8.269, -12.718, -6.598], [-8.385, -3.369, -6.62], [-8.361, -5.922, -6.586], [-4.174, -3.396, -6.616], [-4.184, -5.953, -6.643], [-8.341, -6.774, -4.214], [-8.341, -9.329, -4.214], [-4.17, -6.774, -4.214], [-4.17, -9.329, -4.214], [-8.341, -13.552, -4.214], [-4.17, -2.551, -4.214], [-4.17, -13.552, -4.214], [-8.341, -2.551, -4.214], [-10.426, -10.163, -3.01], [-10.426, -12.718, -3.01], [-6.256, -10.163, -3.01], [-6.256, -12.718, -3.01], [-6.256, -3.386, -3.01], [-6.256, -5.94, -3.01], [-2.085, -3.386, -3.01], [-2.085, -5.94, -3.01], [-6.256, -6.774, -0.602], [-6.256, -9.329, -0.602], [-2.085, -6.774, -0.602], [-10.426, -9.329, -0.602], [-6.256, -13.552, -0.602], [-2.085, -2.551, -0.602], [-10.426, -13.552, -0.602], [-6.256, -2.551, -0.602], [-8.341, -10.163, 0.602], [-8.341, -12.718, 0.602], [-4.17, -10.163, 0.602], [-4.17, -12.718, 0.602], [-4.17, -3.386, 0.602], [-4.17, -5.94, 0.602], [-8.341, -3.386, 0.602], [-8.341, -5.94, 0.602], [-4.17, -6.774, 3.01], [-4.17, -9.329, 3.01], [-8.341, -6.774, 3.01], [-8.341, -9.329, 3.01], [-4.17, -13.552, 3.01], [-8.341, -2.551, 3.01], [-8.341, -13.552, 3.01], [-4.17, -2.551, 3.01], [-6.256, -10.163, 4.214], [-6.256, -12.718, 4.214], [-10.426, -10.163, 4.214], [-10.426, -12.718, 4.214], [-2.085, -3.386, 4.214], [-2.085, -5.94, 4.214], [-6.256, -3.386, 4.214], [-6.256, -5.94, 4.214], [-2.055, -6.871, 6.55], [-10.446, -9.408, 6.721], [-6.096, -6.82, 6.564], [-6.201, -9.362, 6.666], [-10.46, -13.589, 6.603], [-6.26, -2.586, 6.656], [-6.241, -13.618, 6.574], [-2.129, -2.599, 6.645], [-8.268, -5.914, 7.526], [-8.331, -12.697, 7.674], [-4.194, -10.29, 7.94], [-4.053, -5.981, 7.819], [-4.206, -12.818, 7.857], [-4.187, -3.423, 7.904], [-8.304, -10.158, 7.91], [-8.358, -3.367, 7.89], [-7.935, -7.031, 9.68], [-8.423, -13.538, 10.024], [-3.896, -7.034, 10.133], [-0.138, -0.238, 10.255], [-4.508, -2.483, 10.309], [-8.755, -2.711, 10.289], [-7.871, -9.456, 10.356], [-4.319, -9.51, 10.55], [-6.014, -5.86, 10.846], [-10.538, -12.41, 10.863], [-9.957, -6.659, 11.25], [-10.135, -9.69, 11.43], [-6.38, -12.779, 11.448], [-6.69, -3.42, 11.571], [-5.857, -10.793, 12.522], [-4.532, -2.257, 12.469], [-8.341, -7.927, 12.461], [-2.347, -5.138, 12.595], [-6.605, -6.46, 12.885], [-4.228, -9.169, 12.928], [-2.934, -0.764, 12.973], [-10.252, -12.115, 13.01], [-9.123, -3.624, 13.017], [-6.606, -8.852, 13.66], [-8.998, -6.119, 13.719], [-3.132, -3.373, 13.816], [-5.49, -0.773, 13.813], [-4.153, -11.513, 13.813], [-10.732, -10.105, 13.97], [-7.324, -4.584, 13.975], [-4.883, -7.363, 14.068], [-8.257, -12.635, 14.067], [-1.433, -1.849, 14.161], [-5.609, -3.144, 14.42], [-8.137, -0.372, 14.507], [-9.06, -8.588, 14.467], [-6.554, -11.237, 14.616], [-3.223, -5.847, 14.525], [-3.172, -8.306, 15.278], [-5.666, -5.568, 15.27], [-2.355, -0.107, 15.341], [-8.12, -2.871, 15.337], [-9.042, -10.939, 15.364], [-6.461, -1.379, 15.7], [-7.364, -9.476, 15.77], [-9.833, -6.83, 15.712], [-4.854, -12.207, 15.802], [-4.023, -4.082, 15.792], [-8.96, -13.419, 16.133], [-8.137, -5.316, 16.046], [-11.482, -10.732, 16.107], [-2.302, -2.596, 16.134], [-5.657, -8.018, 16.107], [-8.175, -7.752, 16.99], [-11.498, -13.208, 16.972], [-2.325, -5.076, 16.927], [-5.688, -10.461, 17.007], [-4.819, -2.329, 16.978], [-6.489, -6.258, 17.314], [-9.816, -11.71, 17.347], [-8.973, -3.599, 17.321], [-3.971, -9.002, 17.322], [-3.137, -0.835, 17.348], [-8.133, -10.221, 17.805], [-7.302, -2.088, 17.738], [-2.279, -7.526, 17.772], [-5.616, -12.921, 17.841], [-4.805, -4.787, 17.803], [-7.3, -4.523, 18.573], [-10.627, -9.962, 18.56], [-1.455, -1.833, 18.55], [-4.808, -7.25, 18.532], [-8.137, -12.667, 18.614], [-5.636, -3.001, 19.003], [-8.948, -8.49, 19.052], [-8.098, -0.371, 19.042], [-3.104, -5.786, 18.975], [-6.463, -11.174, 19.072], [-7.292, -6.974, 19.366], [-10.589, -12.436, 19.381], [-1.459, -4.278, 19.349], [-4.741, -9.72, 19.374], [-3.921, -1.548, 19.394], [-6.458, -1.316, 20.324], [-9.807, -6.754, 20.265], [-4.76, -12.162, 20.256], [-3.933, -4.01, 20.149], [-7.314, -9.468, 20.343]]}}, {"contact_face": "(100)", "contact_strains_percent": [6.5, -6.0], "area_angstrom2": 56.5, "formula": "Cd24Co24S28Si40", "electron_barrier_eV": 0.52, "hole_barrier_eV": 1.64, "interface_energy_J_per_m2": 1.48, "k_mesh": [4, 4, 1], "largest_force_eV_per_angstrom": 0.041, "relaxation_settled": true, "thickest_mixed_layer_angstrom": 0.0, "contact_atoms": 64, "contact_atoms_over_3.6_angstrom_from_the_semiconductors": 41, "structure_from_the_learned_potential": {"lattice_angstrom": [[4.17, 6.778, 0.0], [-4.17, 6.778, 0.0], [-0.488, 2.459, 37.055]], "species": ["Co", "Co", "Co", "Co", "Si", "Si", "Si", "Si", "Si", "Si", "Si", "Si", "Co", "Co", "Co", "Co", "S", "S", "S", "Cd", "Cd", "S", "Cd", "S", "Cd", "S", "Cd", "S", "Cd", "S", "Cd", "S", "Cd", "S", "Cd", "S", "Cd", "S", "Cd", "S", "Cd", "S", "Cd", "S", "Cd", "S", "Cd", "S", "Cd", "S", "Cd", "S", "Cd", "S", "Cd", "S", "Cd", "S", "S", "Cd", "S", "Cd", "S", "Cd", "Cd", "S", "S", "S", "Co", "Co", "Co", "Co", "Si", "Si", "Si", "Si", "Si", "Si", "Si", "Si", "Co", "Co", "Co", "Co", "Si", "Si", "Si", "Si", "Si", "Si", "Si", "Si", "Co", "Co", "Co", "Co", "Si", "Si", "Si", "Si", "Si", "Si", "Si", "Si", "Co", "Co", "Co", "Co", "Si", "Si", "Si", "Si", "Si", "Si", "Si", "Si"], "cartesian_positions_angstrom": [[0.619, 1.492, -14.476], [-0.513, 6.542, -14.502], [2.807, 4.832, -14.456], [1.44, 10.006, -14.493], [-1.632, 4.875, -13.258], [1.629, 3.168, -13.2], [3.763, 6.614, -13.195], [0.542, 8.268, -13.227], [1.215, 5.824, -13.204], [-2.004, 7.424, -13.024], [0.039, 10.825, -12.91], [-0.982, 2.42, -13.064], [0.086, 4.249, -12.024], [-1.005, 9.073, -11.779], [-3.031, 5.786, -11.764], [2.161, 7.445, -11.889], [1.05, 5.766, -10.884], [-0.118, 10.892, -10.684], [-1.892, 7.349, -10.513], [-1.802, 3.823, -10.112], [1.029, 2.796, -9.934], [2.908, 8.117, -9.94], [2.101, 6.629, -8.003], [1.966, 4.05, -7.876], [-2.028, 6.883, -7.741], [-2.095, 4.362, -7.666], [-0.075, 3.323, -6.543], [-0.027, 0.777, -6.629], [-0.052, 10.172, -6.646], [0.116, 7.614, -6.661], [0.0, 0.003, -4.214], [0.0, 11.004, -4.214], [0.0, 6.781, -4.214], [0.0, 4.226, -4.214], [2.085, 3.392, -3.01], [-2.085, 7.615, -3.01], [-2.085, 3.392, -3.01], [2.085, 7.615, -3.01], [-2.085, 6.781, -0.602], [-2.085, 4.226, -0.602], [2.085, 6.781, -0.602], [2.085, 4.226, -0.602], [0.0, 10.169, 0.602], [0.0, 7.615, 0.602], [0.0, 3.392, 0.602], [0.0, 0.837, 0.602], [0.0, 6.781, 3.01], [0.0, 4.226, 3.01], [0.0, 0.003, 3.01], [0.0, 11.004, 3.01], [-2.085, 3.392, 4.214], [2.085, 7.615, 4.214], [2.085, 3.392, 4.214], [-2.085, 7.615, 4.214], [2.001, 6.714, 6.544], [2.064, 4.168, 6.627], [-2.133, 6.78, 6.645], [-1.974, 4.223, 6.663], [-0.014, 7.751, 7.68], [0.055, 10.272, 7.756], [-0.119, 0.666, 7.861], [0.018, 3.247, 7.991], [0.827, 4.746, 9.922], [3.12, 6.183, 9.913], [0.273, 7.226, 10.13], [0.17, 10.72, 10.524], [-2.229, 7.473, 10.713], [-0.997, 2.36, 10.873], [0.142, 4.033, 11.872], [-0.998, 9.163, 11.769], [-3.129, 5.668, 11.799], [2.218, 7.619, 12.02], [1.164, 5.774, 13.057], [-2.071, 7.41, 12.957], [0.054, 10.786, 13.044], [-0.808, 2.415, 13.186], [-1.525, 4.842, 13.153], [1.684, 3.202, 13.264], [3.71, 6.525, 13.263], [0.447, 8.215, 13.189], [0.7, 1.427, 14.522], [-0.592, 6.553, 14.422], [1.596, 9.869, 14.416], [2.706, 4.847, 14.556], [1.67, 3.15, 15.815], [3.786, 6.527, 15.801], [0.548, 8.212, 15.688], [-1.538, 4.813, 15.643], [0.104, 10.747, 15.946], [-1.978, 7.368, 16.03], [-0.991, 2.266, 15.869], [1.025, 5.675, 15.83], [2.094, 7.351, 17.12], [-0.029, 3.992, 17.128], [-2.963, 5.629, 17.224], [-0.908, 9.053, 17.235], [1.073, 5.658, 18.39], [-1.012, 2.269, 18.389], [0.136, 10.737, 18.485], [-1.955, 7.353, 18.511], [3.696, 6.492, 18.507], [1.587, 3.117, 18.536], [-1.463, 4.804, 18.731], [0.624, 8.188, 18.683], [1.679, 9.872, 19.951], [-0.406, 6.486, 19.963], [0.555, 1.423, 19.795], [2.644, 4.79, 19.795], [0.665, 8.176, 21.202], [-1.509, 4.809, 21.26], [3.712, 6.488, 20.98], [1.635, 3.102, 21.08], [-0.902, 2.264, 21.348], [1.183, 5.639, 21.345], [-2.068, 7.341, 21.27], [0.027, 10.717, 21.278]]}, "structure_relaxed_in_r2scan": {"lattice_angstrom": [[4.17, 6.778, 0.0], [-4.17, 6.778, 0.0], [-0.463, 2.467, 37.062]], "species": ["Co", "Co", "Co", "Co", "Si", "Si", "Si", "Si", "Si", "Si", "Si", "Si", "Co", "Co", "Co", "Co", "S", "S", "S", "Cd", "Cd", "S", "Cd", "S", "Cd", "S", "Cd", "S", "Cd", "S", "Cd", "S", "Cd", "S", "Cd", "S", "Cd", "S", "Cd", "S", "Cd", "S", "Cd", "S", "Cd", "S", "Cd", "S", "Cd", "S", "Cd", "S", "Cd", "S", "Cd", "S", "Cd", "S", "S", "Cd", "S", "Cd", "S", "Cd", "Cd", "S", "S", "S", "Co", "Co", "Co", "Co", "Si", "Si", "Si", "Si", "Si", "Si", "Si", "Si", "Co", "Co", "Co", "Co", "Si", "Si", "Si", "Si", "Si", "Si", "Si", "Si", "Co", "Co", "Co", "Co", "Si", "Si", "Si", "Si", "Si", "Si", "Si", "Si", "Co", "Co", "Co", "Co", "Si", "Si", "Si", "Si", "Si", "Si", "Si", "Si"], "cartesian_positions_angstrom": [[0.595, 1.495, -14.453], [-0.506, 6.491, -14.467], [2.836, 4.794, -14.446], [1.379, 10.021, -14.513], [-1.694, 4.866, -13.274], [1.618, 3.157, -13.198], [3.758, 6.609, -13.198], [0.53, 8.253, -13.245], [1.275, 5.852, -13.186], [-2.026, 7.406, -13.032], [0.024, 10.795, -12.885], [-1.002, 2.442, -13.071], [0.062, 4.308, -12.063], [-1.005, 9.039, -11.737], [-3.071, 5.747, -11.724], [2.181, 7.491, -11.886], [1.042, 5.798, -10.873], [-0.121, 10.848, -10.678], [-1.944, 7.354, -10.606], [-1.77, 3.849, -10.151], [1.069, 2.904, -10.018], [2.962, 8.14, -9.928], [2.095, 6.625, -8.057], [1.986, 4.046, -7.853], [-2.051, 6.874, -7.675], [-2.096, 4.367, -7.676], [-0.07, 3.333, -6.552], [-0.051, 0.788, -6.62], [-0.037, 10.161, -6.64], [0.121, 7.61, -6.676], [0.0, 0.003, -4.214], [0.0, 11.004, -4.214], [0.0, 6.781, -4.214], [0.0, 4.226, -4.214], [2.085, 3.392, -3.01], [-2.085, 7.615, -3.01], [-2.085, 3.392, -3.01], [2.085, 7.615, -3.01], [-2.085, 6.781, -0.602], [-2.085, 4.226, -0.602], [2.085, 6.781, -0.602], [2.085, 4.226, -0.602], [0.0, 10.169, 0.602], [0.0, 7.615, 0.602], [0.0, 3.392, 0.602], [0.0, 0.837, 0.602], [0.0, 6.781, 3.01], [0.0, 4.226, 3.01], [0.0, 0.003, 3.01], [0.0, 11.004, 3.01], [-2.085, 3.392, 4.214], [2.085, 7.615, 4.214], [2.085, 3.392, 4.214], [-2.085, 7.615, 4.214], [2.009, 6.722, 6.554], [2.034, 4.177, 6.617], [-2.12, 6.774, 6.643], [-1.971, 4.222, 6.674], [-0.01, 7.758, 7.689], [0.03, 10.267, 7.69], [-0.102, 0.657, 7.848], [0.006, 3.236, 8.045], [0.866, 4.764, 9.911], [3.139, 6.288, 10.011], [0.314, 7.254, 10.171], [0.114, 10.728, 10.593], [-2.224, 7.435, 10.676], [-1.007, 2.39, 10.87], [0.164, 4.067, 11.876], [-1.054, 9.146, 11.709], [-3.137, 5.632, 11.742], [2.184, 7.687, 12.085], [1.131, 5.795, 13.075], [-2.096, 7.379, 12.88], [0.045, 10.767, 13.042], [-0.736, 2.438, 13.171], [-1.542, 4.826, 13.152], [1.693, 3.21, 13.27], [3.705, 6.514, 13.254], [0.359, 8.217, 13.194], [0.774, 1.382, 14.507], [-0.692, 6.586, 14.431], [1.608, 9.792, 14.368], [2.693, 4.856, 14.53], [1.681, 3.154, 15.806], [3.791, 6.498, 15.786], [0.525, 8.194, 15.692], [-1.562, 4.768, 15.62], [0.111, 10.733, 15.922], [-1.986, 7.375, 16.093], [-0.957, 2.258, 15.842], [1.012, 5.703, 15.814], [2.117, 7.36, 17.099], [-0.027, 4.015, 17.101], [-2.949, 5.609, 17.232], [-0.912, 9.063, 17.246], [1.08, 5.666, 18.394], [-0.996, 2.267, 18.364], [0.149, 10.724, 18.492], [-1.956, 7.356, 18.533], [3.704, 6.492, 18.496], [1.586, 3.133, 18.538], [-1.455, 4.81, 18.742], [0.646, 8.19, 18.676], [1.718, 9.862, 19.963], [-0.405, 6.5, 19.971], [0.552, 1.45, 19.792], [2.661, 4.788, 19.796], [0.696, 8.162, 21.212], [-1.502, 4.826, 21.268], [3.709, 6.495, 20.949], [1.653, 3.1, 21.1], [-0.888, 2.264, 21.378], [1.186, 5.626, 21.347], [-2.073, 7.348, 21.274], [0.03, 10.694, 21.281]]}}, {"contact_face": "(311)", "contact_strains_percent": [-3.9, -5.8], "area_angstrom2": 84.8, "formula": "Cd43Co32S47Si56", "electron_barrier_eV": 0.13, "hole_barrier_eV": 2.04, "interface_energy_J_per_m2": 1.59, "rough_electron_barriers_at_the_semiconductors_upper_and_lower_faces_from_the_field_in_its_middle_eV": [-0.1, 0.35], "k_mesh": [4, 4, 1], "largest_force_eV_per_angstrom": 0.087, "relaxation_settled": true, "thickest_mixed_layer_angstrom": 0.0, "contact_atoms": 88, "contact_atoms_over_3.6_angstrom_from_the_semiconductors": 53, "structure_from_the_learned_potential": {"lattice_angstrom": [[4.17, 6.778, 0.0], [-8.341, 6.778, 0.0], [2.182, -0.467, 39.349]], "species": ["Si", "Si", "Si", "Si", "Si", "Si", "Si", "Si", "Co", "Co", "Co", "Co", "Si", "Si", "Si", "Si", "Si", "Si", "Si", "Si", "Co", "Co", "Co", "Co", "S", "S", "Cd", "S", "S", "S", "Cd", "Cd", "S", "Cd", "Cd", "Cd", "S", "S", "S", "S", "S", "Cd", "Cd", "Cd", "Cd", "Cd", "S", "Cd", "S", "S", "Cd", "S", "Cd", "S", "Cd", "S", "Cd", "S", "Cd", "S", "Cd", "S", "Cd", "S", "Cd", "S", "Cd", "S", "Cd", "S", "Cd", "S", "Cd", "S", "Cd", "S", "Cd", "S", "Cd", "S", "Cd", "S", "Cd", "S", "Cd", "S", "Cd", "S", "Cd", "S", "Cd", "S", "Cd", "S", "Cd", "S", "Cd", "S", "S", "S", "Cd", "S", "Cd", "Cd", "Cd", "Cd", "Cd", "S", "S", "S", "S", "S", "S", "Cd", "Co", "Si", "Si", "Co", "Co", "Co", "Si", "Si", "Si", "Si", "Si", "Si", "Co", "Co", "Co", "Co", "Si", "Si", "Si", "Si", "Si", "Si", "Si", "Si", "Co", "Co", "Co", "Co", "Si", "Si", "Si", "Si", "Si", "Si", "Si", "Si", "Co", "Co", "Co", "Co", "Si", "Si", "Si", "Si", "Si", "Si", "Si", "Si", "Co", "Co", "Co", "Co", "Si", "Si", "Si", "Si", "Si", "Si", "Si", "Si", "Co", "Co", "Co", "Co"], "cartesian_positions_angstrom": [[0.117, 3.675, -18.296], [-7.036, 7.316, -18.008], [-0.834, 6.884, -18.025], [-1.816, 10.515, -17.922], [-2.925, 8.293, -17.581], [-3.913, 11.872, -17.554], [-0.717, 1.664, -17.133], [-1.965, 4.763, -17.435], [-0.91, 8.759, -16.781], [-6.065, 5.717, -16.752], [1.363, 2.535, -16.767], [0.324, 5.237, -16.657], [2.421, 6.292, -16.488], [-3.901, 6.277, -16.486], [-2.933, 2.607, -16.474], [-4.698, 9.686, -16.566], [-4.961, 4.02, -15.641], [-0.359, 7.064, -15.402], [-6.455, 7.485, -15.394], [1.936, 4.214, -15.38], [-2.744, 4.646, -15.389], [-4.224, 11.702, -15.37], [-3.261, 8.275, -15.373], [-1.564, 1.324, -15.138], [-2.592, 10.293, -14.4], [-2.191, 6.53, -14.268], [-0.471, 3.725, -14.289], [-8.226, 6.936, -14.123], [-4.926, 7.981, -13.851], [0.949, 7.448, -13.69], [-3.356, 3.197, -13.377], [-5.233, 10.477, -13.144], [0.038, 4.053, -11.611], [-4.168, 6.761, -11.631], [0.086, 6.581, -11.372], [-8.274, 6.81, -11.47], [-4.135, 4.237, -11.27], [-4.249, 11.067, -11.0], [-2.055, 7.512, -10.362], [2.142, 7.614, -10.244], [-6.201, 7.575, -10.252], [-2.059, 10.043, -10.218], [-1.978, 3.405, -10.146], [1.936, 3.312, -10.012], [-2.085, 6.802, -7.872], [2.1, 6.784, -7.828], [-2.082, 10.933, -7.817], [-6.24, 6.704, -7.842], [-2.067, 4.236, -7.783], [2.035, 4.23, -7.699], [-4.166, 3.378, -6.605], [0.0, 7.602, -6.644], [-4.17, 10.143, -6.603], [-4.169, 7.586, -6.647], [-0.039, 3.335, -6.561], [0.026, 0.794, -6.636], [0.0, 6.781, -4.214], [0.0, 4.226, -4.214], [-4.17, 6.781, -4.214], [-4.17, 4.226, -4.214], [0.0, 0.003, -4.214], [-4.17, 11.004, -4.214], [-2.085, 3.392, -3.01], [2.085, 7.615, -3.01], [-2.085, 10.169, -3.01], [-2.085, 7.615, -3.01], [2.085, 3.392, -3.01], [-6.256, 7.615, -3.01], [2.085, 6.781, -0.602], [2.085, 4.226, -0.602], [-2.085, 6.781, -0.602], [-2.085, 4.226, -0.602], [-6.256, 6.781, -0.602], [-2.085, 11.004, -0.602], [0.0, 3.392, 0.602], [0.0, 0.837, 0.602], [-4.17, 3.392, 0.602], [0.0, 7.615, 0.602], [-4.17, 10.169, 0.602], [-4.17, 7.615, 0.602], [0.0, 0.003, 3.01], [-4.17, 11.004, 3.01], [0.0, 6.781, 3.01], [0.0, 4.226, 3.01], [-4.17, 6.781, 3.01], [-4.17, 4.226, 3.01], [2.085, 3.392, 4.214], [-6.256, 7.615, 4.214], [-2.085, 3.392, 4.214], [2.085, 7.615, 4.214], [-2.085, 10.169, 4.214], [-2.085, 7.615, 4.214], [-6.323, 6.693, 6.534], [-2.08, 10.939, 6.686], [2.127, 6.698, 6.56], [2.12, 4.152, 6.697], [-2.073, 6.692, 6.534], [-2.154, 4.151, 6.696], [-4.206, 7.642, 7.575], [0.011, 7.475, 7.72], [-0.051, 9.967, 7.856], [0.014, 0.809, 7.812], [-0.038, 3.358, 7.812], [-4.129, 10.166, 7.998], [-4.091, 6.372, 9.627], [-0.065, -0.026, 10.14], [0.165, 6.807, 10.174], [0.218, 4.299, 10.249], [-3.998, 11.009, 10.404], [-4.188, 4.08, 10.436], [-2.202, 7.648, 10.791], [1.886, 8.457, 10.947], [-5.738, 7.409, 11.478], [-6.045, 10.251, 11.629], [-2.872, 3.497, 12.367], [-5.263, 4.353, 12.357], [-0.69, 4.221, 12.319], [-3.718, 6.967, 12.542], [2.88, 7.216, 12.41], [-3.292, 10.754, 12.594], [-7.596, 7.922, 12.689], [-1.385, 7.503, 12.81], [-2.468, 5.415, 13.652], [-1.389, 2.231, 13.689], [-3.356, 8.864, 13.719], [-4.239, 12.489, 13.598], [0.74, 3.099, 13.765], [-0.223, 5.836, 13.85], [-6.135, 6.237, 13.465], [-1.229, 9.478, 13.844], [-5.252, 10.321, 14.269], [1.9, 6.729, 14.324], [-3.376, 3.32, 14.593], [-4.307, 6.808, 14.666], [-6.432, 8.17, 14.919], [-0.179, 7.858, 15.082], [-5.436, 4.644, 14.998], [1.011, 4.664, 15.368], [-3.388, 5.187, 15.888], [-4.393, 8.724, 15.789], [3.132, 5.335, 15.677], [-2.271, 1.778, 15.791], [-2.139, 9.283, 16.009], [-3.105, 12.775, 15.905], [-0.133, 2.523, 15.911], [-1.171, 5.769, 16.028], [-4.085, 10.652, 17.013], [3.176, 7.147, 17.011], [-2.166, 3.664, 17.104], [-3.16, 7.165, 17.041], [-0.99, 7.72, 17.211], [-1.902, 11.3, 17.162], [-7.12, 7.888, 17.104], [-0.023, 4.262, 17.338], [-4.033, 5.055, 18.067], [-5.047, 8.542, 17.955], [2.095, 4.981, 17.652], [1.122, 8.295, 17.958], [-6.104, 6.382, 18.533], [1.192, 2.869, 18.656], [0.04, 6.155, 18.541], [-0.986, 9.63, 18.396], [-3.122, 3.387, 19.276], [-4.03, 6.992, 19.22], [-5.045, 10.488, 19.113], [2.211, 6.671, 19.149], [-1.863, 7.509, 19.415], [-2.876, 11.062, 19.369], [0.122, 0.689, 19.188], [-0.924, 3.978, 19.471], [-3.864, 8.925, 20.414], [3.437, 5.389, 20.618], [-1.935, 1.817, 20.47], [-2.941, 5.394, 20.468], [-0.767, 5.898, 20.641], [-1.687, 9.514, 20.544], [-2.853, 13.039, 20.682], [0.254, 2.346, 20.663]]}, "structure_relaxed_in_r2scan": {"lattice_angstrom": [[4.17, 6.778, 0.0], [-8.341, 6.778, 0.0], [2.147, -0.472, 39.336]], "species": ["Si", "Si", "Si", "Si", "Si", "Si", "Si", "Si", "Co", "Co", "Co", "Co", "Si", "Si", "Si", "Si", "Si", "Si", "Si", "Si", "Co", "Co", "Co", "Co", "S", "S", "Cd", "S", "S", "S", "Cd", "Cd", "S", "Cd", "Cd", "Cd", "S", "S", "S", "S", "S", "Cd", "Cd", "Cd", "Cd", "Cd", "S", "Cd", "S", "S", "Cd", "S", "Cd", "S", "Cd", "S", "Cd", "S", "Cd", "S", "Cd", "S", "Cd", "S", "Cd", "S", "Cd", "S", "Cd", "S", "Cd", "S", "Cd", "S", "Cd", "S", "Cd", "S", "Cd", "S", "Cd", "S", "Cd", "S", "Cd", "S", "Cd", "S", "Cd", "S", "Cd", "S", "Cd", "S", "Cd", "S", "Cd", "S", "S", "S", "Cd", "S", "Cd", "Cd", "Cd", "Cd", "Cd", "S", "S", "S", "S", "S", "S", "Cd", "Co", "Si", "Si", "Co", "Co", "Co", "Si", "Si", "Si", "Si", "Si", "Si", "Co", "Co", "Co", "Co", "Si", "Si", "Si", "Si", "Si", "Si", "Si", "Si", "Co", "Co", "Co", "Co", "Si", "Si", "Si", "Si", "Si", "Si", "Si", "Si", "Co", "Co", "Co", "Co", "Si", "Si", "Si", "Si", "Si", "Si", "Si", "Si", "Co", "Co", "Co", "Co", "Si", "Si", "Si", "Si", "Si", "Si", "Si", "Si", "Co", "Co", "Co", "Co"], "cartesian_positions_angstrom": [[0.137, 3.687, -18.294], [-7.045, 7.317, -17.995], [-0.86, 6.89, -18.075], [-1.81, 10.506, -17.886], [-2.931, 8.292, -17.567], [-3.931, 11.88, -17.565], [-0.725, 1.674, -17.132], [-1.969, 4.753, -17.462], [-0.909, 8.765, -16.769], [-6.095, 5.697, -16.711], [1.366, 2.517, -16.761], [0.259, 5.26, -16.654], [2.384, 6.317, -16.47], [-3.927, 6.275, -16.468], [-2.926, 2.603, -16.479], [-4.703, 9.689, -16.565], [-4.911, 4.006, -15.63], [-0.447, 7.044, -15.379], [-6.449, 7.51, -15.383], [1.911, 4.237, -15.403], [-2.72, 4.661, -15.406], [-4.278, 11.694, -15.385], [-3.262, 8.273, -15.373], [-1.563, 1.355, -15.14], [-2.57, 10.373, -14.421], [-2.232, 6.542, -14.19], [-0.475, 3.7, -14.372], [-8.221, 6.939, -14.114], [-4.923, 8.013, -13.832], [0.939, 7.408, -13.719], [-3.265, 3.178, -13.382], [-5.214, 10.519, -13.168], [0.047, 4.054, -11.574], [-4.136, 6.745, -11.676], [0.072, 6.589, -11.411], [-8.25, 6.835, -11.498], [-4.121, 4.226, -11.271], [-4.25, 11.096, -10.986], [-2.053, 7.521, -10.343], [2.144, 7.612, -10.245], [-6.172, 7.577, -10.249], [-2.06, 10.053, -10.26], [-1.978, 3.395, -10.154], [1.945, 3.318, -10.023], [-2.081, 6.798, -7.884], [2.106, 6.78, -7.85], [-2.08, 10.932, -7.822], [-6.238, 6.699, -7.868], [-2.064, 4.236, -7.772], [2.042, 4.231, -7.686], [-4.165, 3.372, -6.622], [0.006, 7.6, -6.636], [-4.163, 10.133, -6.618], [-4.168, 7.58, -6.638], [-0.032, 3.329, -6.574], [0.03, 0.791, -6.63], [0.0, 6.781, -4.214], [0.0, 4.226, -4.214], [-4.17, 6.781, -4.214], [-4.17, 4.226, -4.214], [0.0, 0.003, -4.214], [-4.17, 11.004, -4.214], [-2.085, 3.392, -3.01], [2.085, 7.615, -3.01], [-2.085, 10.169, -3.01], [-2.085, 7.615, -3.01], [2.085, 3.392, -3.01], [-6.256, 7.615, -3.01], [2.085, 6.781, -0.602], [2.085, 4.226, -0.602], [-2.085, 6.781, -0.602], [-2.085, 4.226, -0.602], [-6.256, 6.781, -0.602], [-2.085, 11.004, -0.602], [0.0, 3.392, 0.602], [0.0, 0.837, 0.602], [-4.17, 3.392, 0.602], [0.0, 7.615, 0.602], [-4.17, 10.169, 0.602], [-4.17, 7.615, 0.602], [0.0, 0.003, 3.01], [-4.17, 11.004, 3.01], [0.0, 6.781, 3.01], [0.0, 4.226, 3.01], [-4.17, 6.781, 3.01], [-4.17, 4.226, 3.01], [2.085, 3.392, 4.214], [-6.256, 7.615, 4.214], [-2.085, 3.392, 4.214], [2.085, 7.615, 4.214], [-2.085, 10.169, 4.214], [-2.085, 7.615, 4.214], [-6.316, 6.687, 6.557], [-2.072, 10.938, 6.667], [2.135, 6.693, 6.579], [2.11, 4.151, 6.68], [-2.053, 6.686, 6.558], [-2.148, 4.151, 6.678], [-4.192, 7.635, 7.554], [0.027, 7.502, 7.702], [-0.042, 9.995, 7.903], [0.018, 0.809, 7.802], [-0.043, 3.358, 7.854], [-4.132, 10.154, 7.992], [-4.06, 6.428, 9.659], [-0.04, -0.076, 10.155], [0.25, 6.839, 10.188], [0.235, 4.326, 10.241], [-3.942, 10.966, 10.365], [-4.187, 4.123, 10.436], [-2.123, 7.671, 10.779], [1.906, 8.551, 10.956], [-5.719, 7.411, 11.484], [-5.999, 10.324, 11.675], [-2.848, 3.526, 12.358], [-5.309, 4.307, 12.352], [-0.672, 4.232, 12.329], [-3.697, 6.978, 12.549], [2.866, 7.217, 12.358], [-3.321, 10.728, 12.658], [-7.602, 7.927, 12.639], [-1.391, 7.495, 12.83], [-2.463, 5.416, 13.671], [-1.375, 2.241, 13.673], [-3.358, 8.835, 13.756], [-4.254, 12.491, 13.579], [0.753, 3.087, 13.762], [-0.215, 5.856, 13.846], [-6.15, 6.232, 13.451], [-1.247, 9.452, 13.872], [-5.233, 10.318, 14.321], [1.894, 6.744, 14.294], [-3.391, 3.31, 14.557], [-4.317, 6.777, 14.665], [-6.442, 8.174, 14.875], [-0.161, 7.862, 15.134], [-5.465, 4.625, 14.969], [1.008, 4.679, 15.358], [-3.42, 5.154, 15.894], [-4.424, 8.669, 15.819], [3.117, 5.372, 15.658], [-2.224, 1.809, 15.754], [-2.157, 9.254, 16.015], [-3.112, 12.791, 15.852], [-0.101, 2.551, 15.93], [-1.203, 5.763, 16.007], [-4.106, 10.657, 16.975], [3.195, 7.174, 16.993], [-2.166, 3.66, 17.124], [-3.174, 7.132, 17.06], [-1.025, 7.692, 17.235], [-1.909, 11.3, 17.118], [-7.047, 7.892, 17.076], [-0.037, 4.316, 17.352], [-4.047, 5.042, 18.074], [-5.029, 8.55, 17.988], [2.09, 4.998, 17.637], [1.099, 8.282, 17.906], [-6.099, 6.37, 18.551], [1.183, 2.891, 18.623], [0.059, 6.17, 18.62], [-1.019, 9.617, 18.372], [-3.174, 3.364, 19.3], [-4.041, 6.978, 19.244], [-5.046, 10.493, 19.098], [2.255, 6.694, 19.127], [-1.878, 7.504, 19.426], [-2.891, 11.077, 19.35], [0.152, 0.707, 19.141], [-0.966, 3.964, 19.472], [-3.873, 8.927, 20.418], [3.392, 5.385, 20.626], [-1.948, 1.812, 20.496], [-2.984, 5.375, 20.496], [-0.833, 5.886, 20.669], [-1.688, 9.526, 20.521], [-2.904, 13.054, 20.698], [0.244, 2.34, 20.636]]}}], "notes_on_the_results": {"notes": ["in cells 1, 2 and 3 the two interfaces together are rich in the semiconductor's anions, as the search could choose among a face's endings and add atoms; a real contact with fewer to draw on could have another barrier", "at electron barriers under 0.18 eV the Fermi level is inside r²SCAN's own conduction band, whose electrons may hold the barrier up", "the search could add or remove atoms at the chemical potentials given, as if from a reservoir, and the interface energy includes what that gained; had the two crystals been their only source, with pure elements left over, the same cells would give 2.22 J/m², or less if those elements reacted in turn", "the calculated gap is 0.2 to 0.4 eV narrower than the measured one"]}, "run_times": ["structure search with the learned potential PET-MAD, 3 runs (116 to 220 atoms): 738 to 1,693 s each on 16 vCPUs (AMD EPYC, Intel Xeon).", "r²SCAN relaxation in our DFT code, 3 runs (116 to 220 atoms): 163 to 600 s each on 16 vCPUs (AMD EPYC).", "r²SCAN single point in our DFT code (220 atoms): 918 s on 60 vCPUs (Intel Xeon).", "r²SCAN single point in our DFT code, 2 runs (116 to 178 atoms): 170 to 496 s each on 16 vCPUs (AMD EPYC, Intel Xeon)."]}